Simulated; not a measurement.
{"formula": "PbCl2", "space_group": "Pnma", "property": "large polarons", "method": {"name": "r²SCAN+rVV10, by Fröhlich's model and Feynman's solution of it, from the band masses, the Born charges and the vibrations at Γ, with the response to a field in r²SCAN", "program": "our DFT code", "known_error": "In our tests on six simple semiconductors and halides, the electrons' coupling lay within 20% of the value that follows from measurements in five (listed by Devreese, arXiv:cond-mat/0004497) and was half of it in CuCl (whose measured phonon we took from memory), and holes, edges of d or f bands and compounds of Pb, Bi or Po weren't tested."}, "notes": ["Spin–orbit coupling is left out. Where an edge is made of the levels of Pb, other than s levels, it can change that carrier's mass severalfold, and the other values change with the mass.", "Masses are in electron masses, at the polar phonons' energy from each band edge, and α is the Fröhlich coupling. The model leaves out short-range forces, which can trap a carrier whatever its α.", "Here k is in the reciprocal vectors of the cell that is given.", "The remaining notes are on the crystal's structure and ground state.", "Without spin–orbit coupling, the gap in r²SCAN+rVV10 of a halide of Tl or Pb is typically about 10% too narrow.", "With spin–orbit coupling a gap in r²SCAN+rVV10 is usually too narrow, so it needn't be nearer the real one than the gap without."], "values": {"electron_frohlich_coupling": null, "electron_polaron_binding_meV": null, "electron_polaron_mass_m_e": null, "hole_frohlich_coupling": 7.44, "hole_polaron_binding_meV": null, "hole_polaron_mass_m_e": null, "mean_longitudinal_polar_phonon_meV": 23}, "structure": {"cell": {"a": 7.564, "b": 4.52, "c": 9.05}, "sites": [["Pb", "4c", 0.2382, 0.25, 0.0966], ["Cl", "4c", 0.0207, 0.25, 0.8382], ["Cl", "4c", 0.1422, 0.25, 0.4247]], "relaxed_in": "r²SCAN+rVV10", "starting_structure": "a measured one from the Crystallography Open Database"}, "ground_state": {"method": "r²SCAN+rVV10", "program": "our DFT code", "energy_above_hull_meV_per_atom": 0, "magnetic_order": "none"}, "repeats": [{"of": "large polarons", "report": ["Where the record gives no value, any figure that this repeat has for it isn't a value either.", "Large polarons: repeated with the electronic permittivity and Born charges from finite fields in VASP with r²SCAN+rVV10, and the bands from VASP, at its own edges.", "ε∞ is 4.74 and ε₀ is 30.8, and 1/ε∞ − 1/ε₀, as a mean over directions, is 0.178. The longitudinal polar modes that screen most lie between 21 and 27 meV.", "Electrons, at a point near k = (0.36, 0.26, 0.02): the conductivity mass is 0.63, and α uses ⟨√m⟩² = 0.68. With a mean phonon of 23 meV, α is 3.59 and the length √(ħ/2mω) is 15.6 Å. The polaron is bound by 87.1 meV, and its mass is 1.6. By direction and band, the masses run from about 0.37 to 1.1 or more, so one mass stands for them only roughly. None of these numbers for the electrons counts as a value, since in r²SCAN+rVV10 they would be shared with another valley at a point near k = (0.34, 0, 0.42), within 0.05 eV of this one, which the model leaves out.", "Holes, at the zone-boundary point k = (0, 0.5, 0): the conductivity mass is 2.4, and α uses ⟨√m⟩² = 3.0, over 2 bands. With a mean phonon of 23 meV, α is 7.47 and the length √(ħ/2mω) is 7.5 Å. The polaron is bound by 203 meV, and its mass is 570. With the band's anisotropy, the coupling is taken to add to the mass as α = 11.54 would in a round band. The bands' mixing, which is left out, would make it heavier. By direction and band, the masses run from about 0.56 to 9.3 or more, so one mass stands for them only roughly. The polaron's binding and mass count as no value, since so strongly coupled a carrier may well trap itself and hop, which a large polaron's model doesn't describe. Another valley at a point near k = (0.01, 0, 0.18), 0.11 eV further from the gap, is left out."]}], "notes_on_the_results": {"notes": ["ε∞ is 4.72 and ε₀ is 31.8, and 1/ε∞ − 1/ε₀, as a mean over directions, is 0.179. The longitudinal polar modes that screen most lie between 21 and 27 meV.", "Electrons, at a point near k = (0.36, 0.26, 0.02): the conductivity mass is 0.63, and α uses ⟨√m⟩² = 0.68. Summed over the polar modes, α is 3.62, and with a mean phonon of 23 meV the length √(ħ/2mω) is 15.6 Å. The polaron is bound by 88.3 meV, and its mass is 1.6. By direction and band, the masses run from about 0.37 to 1.1 or more, so one mass stands for them only roughly. None of these numbers for the electrons counts as a value, since in r²SCAN+rVV10 another valley at a point near k = (0.34, 0, 0.42), or a flat stretch of the band, lies within 0.05 eV of their edge, and the model leaves that out.", "Holes, at the zone-boundary point k = (0, 0.5, 0): the conductivity mass is 2.4, and α uses ⟨√m⟩² = 2.9, over 2 bands. Summed over the polar modes, α is 7.44, and with a mean phonon of 23 meV the length √(ħ/2mω) is 7.6 Å. The polaron is bound by 203 meV, and its mass is 520. With the band's anisotropy, the coupling is taken to add to the polaron's mass as α = 11.37 would in a round band. The bands' mixing, which is left out, would make the polaron heavier. By direction and band, the masses run from about 0.56 to 9.1 or more, so one mass stands for them only roughly. The polaron's binding and mass count as no value, since so strongly coupled a carrier may well trap itself and hop, which a large polaron's model doesn't describe. Another valley at a point near k = (0.01, 0, 0.18), 0.11 eV further from the gap, is left out."]}, "run_times": {"this_property": ["Our DFT code, r²SCAN+rVV10 finite-difference Γ-point phonons with their ground state (12 atoms, 45 k-points): 37 s on 16 vCPUs (Intel Xeon).", "Our DFT code, r²SCAN DFPT permittivity and Born charges with their ground state (12 atoms, 45 k-points, further k-points of its own for the field's response): 12 s on 16 vCPUs (AMD EPYC).", "Our DFT code, r²SCAN+rVV10 single point with band energies, 2 runs (12 atoms, 45 k-points): 6 s (bands at 56 k-points) and 15 s (bands at 393 k-points) on 16 vCPUs (Intel Xeon).", "Our DFT code, r²SCAN+rVV10 single point with band energies, 5 runs (12 atoms, 45 k-points): from 8 s to 13 s (both of those: bands at 10 k-points) on 4 vCPUs (Intel Xeon), summing to 52 s.", "Together these used 22 vCPU-minutes."]}}